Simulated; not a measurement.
{"formula": "Y2SiO5", "space_group": "P2_1/c", "property": "point defect", "of": {"defect": "interstitial H"}, "method": {"name": "DD-RSH-CAM supercell at one k-point, with the atoms held where r²SCAN left them after a search in PBEsol, and corrected for its size", "program": "VASP 6.6.1, with our DFT code for the band gap and the permittivities, and pydefect 0.10.1 for the correction", "known_error": "Hydrogen's levels were 0.13 eV from measured ones on average in eight semiconductors, though in wide gaps it came out deep where a shallow state is also seen."}, "notes": ["Charges from +1 to −3 were calculated, in a supercell of 64 atoms whose images lie 9.6 Å apart. There, at one mean-value k-point, away from Γ, VASP relaxed 16 defect structures with PBEsol, and then, with r²SCAN, the best at each charge that the defect held. A relaxation stops, often at its first step in the second functional, once it is predicted to gain under 4 meV more in the first or 8 meV in the second, and that gain is counted. One that runs out of steps may have up to 50 meV left. The size correction (after Kumagai and Oba) uses a static permittivity of 12.0 to 13.8 by axis.", "Only its likeliest places were calculated, so a lower one may have been missed. Only the nearest neighbours are listed, so longer bonds may be left out.", "In our tests on nine oxides of Zn, Cd or main-group metals, DD-RSH-CAM's gap was always wider than the measured one, by 0.7 eV on average. So this gap may be too wide, and levels may lie nearer one edge or both than is given.", "The remaining notes are on the crystal's structure and ground state.", "The gap in r²SCAN is typically 20 to 30% too narrow, by our tests."], "caution": "Some of these results are doubtful; see the notes after them.", "values": {"host_band_gap_eV": 8.17, "stable_charges": [1, -1], "further_charges_may_be_stable": true, "transition_levels": [{"charges": "+1/-1", "above_valence_band_eV": 5.42, "below_conduction_band_eV": 2.76}]}, "structure": {"cell": {"a": 9.051, "b": 6.872, "c": 6.689, "beta": 106.13}, "sites": [["Y", "4e", 0.0268, 0.1253, 0.2325], ["Y", "4e", 0.3763, 0.1394, 0.0621], ["Si", "4e", 0.2995, 0.5884, 0.0277], ["O", "4e", 0.1153, 0.6352, 0.9922], ["O", "4e", 0.1139, 0.119, 0.94], ["O", "4e", 0.292, 0.0713, 0.3404], ["O", "4e", 0.3747, 0.0487, 0.728], ["O", "4e", 0.3961, 0.7188, 0.5216]], "relaxed_in": "r²SCAN", "starting_structure": "a calculated one from the Open Quantum Materials Database"}, "ground_state": {"method": "r²SCAN", "program": "our DFT code", "energy_above_hull_meV_per_atom": 12, "magnetic_order": "none"}, "notes_on_the_results": {"notes": ["VASP then ran DD-RSH-CAM on five of the defect's structures and on the perfect cell, with the atoms held. Those are the states that were stable in r²SCAN or might become so, and the hybrid hasn't tested any other charge. The valence-band top is the perfect cell's highest level, moved by r²SCAN's step from its k-point to the true top, and the gap of 8.2 eV is DD-RSH-CAM's by our DFT code. DD-RSH-CAM's share of exact exchange falls from 100% at short range to 28% at long range, which is the inverse of the crystal's electronic permittivity, and is half way between at 0.3 Å.", "A charge of −2 isn't counted, since its last carriers may belong to the host, and stay near the defect only in so small a cell. But it may be a real state of the defect.", "As the Fermi level rises through the gap, the defect's charge seems to go from +1 to −1, then −2. (+1/−1) lies 5.42 eV above the valence-band top and 2.76 eV below the conduction-band bottom. It takes more than one electron at once (negative U), and there the charge 0 lies 1.34 eV higher. (−1/−2) isn't settled, and came out 8.01 eV above the valence-band top and 0.17 eV below the conduction-band bottom.", "Counting from the valence-band top, the study from r²SCAN's energies, in HSE06's gap of 6.5 eV, has (+1/−1) at 4.15 eV. That puts (+1/−1) 2.37 eV below HSE06's conduction-band bottom.", "At a charge of +1, it has 1 O at 1.03 Å. At a charge of −1, it has 2 Y at 2.06 to 2.21 Å, 1 Si at 2.18 Å and 4 O at 2.23 to 2.47 Å. At a charge of −2, with one unpaired electron and 87% of the atoms' spin on four Y, it has 2 Y at 2.06 to 2.23 Å, 1 Si at 2.16 Å and 4 O at 2.23 to 2.48 Å.", "That near the conduction-band bottom, and at so high a charge, (−1/−2) may not lie in the gap at all, given the error of the correction for the cell's size.", "The remaining notes are on the crystal's structure and ground state.", "The crystal lies 12 meV per atom above another structure of this formula, a measured one (COD 1542007) in space group C2/c."]}, "run_times": {"this_property": ["Our DFT code, r²SCAN DFPT permittivity and Born charges with their ground state (32 atoms, 24 k-points, further k-points of its own for the field's response): 18 s on 16 vCPUs (AMD EPYC).", "Our DFT code, RPA@r²SCAN dielectric matrix at one q-point with its ground state (32 atoms, 2 k-points, 1,667 empty bands, 150 eV screening cutoff): 61 s on 16 vCPUs (AMD EPYC).", "Our DFT code, DD-RSH-CAM single point (32 atoms, 18 k-points): 80 s on 16 vCPUs (AMD EPYC).", "Our DFT code, DD-RSH-CAM's screened stand-in single point with band energies (32 atoms, 18 k-points, bands at 2 k-points): 2.0 min on 16 vCPUs (AMD EPYC).", "Our DFT code, r²SCAN single point (32 atoms, 24 k-points): 12 s on 4 vCPUs (AMD EPYC).", "Our DFT code, HSE06 single point with band energies (32 atoms, 18 k-points, bands at 2 k-points): 91 s on 16 vCPUs (AMD EPYC).", "Our DFT code, r²SCAN single point with band energies (32 atoms, 54 k-points, bands at 4 k-points): 13 s on 16 vCPUs (AMD EPYC).", "Our DFT code, r²SCAN DFPT Γ-point phonons, permittivity and Born charges with their ground state (32 atoms, 24 k-points, further k-points of its own for the field's response): 72 s on 16 vCPUs (AMD EPYC).", "pydefect, finite-size charge corrections, 22 runs: 2 to 4 s each on 4 vCPUs (AMD EPYC), summing to 55 s.", "Its runs, timed or not, include those on the perfect crystal, and the semilocal search for the defect's structures."]}}